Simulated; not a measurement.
{"formula": "Ca3GeO4Cl2", "space_group": "Pnma", "property": "electric field gradients and quadrupole couplings", "method": {"name": "r²SCAN", "program": "dft", "known_error": "In our tests on 74 crystals, 83 quadrupole couplings of various elements lay typically 10% from the measured ones, and within 25% four times in five, though small ones can be far off."}, "notes": ["The gradients are for atoms at rest. Vzz is the tensor's principal value of largest size. A coupling is the size of eQVzz/h, for the isotope's tabulated quadrupole moment Q (Stone, IAEA, INDC(NDS)-0833, 2021). A site's number counts its element's sites in the structure's order.", "The remaining notes are on the crystal's structure and ground state.", "The gap in r²SCAN is typically 20 to 30% too narrow, by our tests."], "structure": {"cell": {"a": 11.614, "b": 10.354, "c": 5.721}, "sites": [["Ca", "4c", 0.0395, 0.25, 0.1006], ["Ca", "8d", 0.165, 0.5807, 0.3831], ["Ge", "4c", 0.2781, 0.25, 0.3216], ["O", "4c", 0.3353, 0.25, 0.6046], ["O", "4c", 0.3973, 0.25, 0.1275], ["O", "8d", 0.1963, 0.1177, 0.222], ["Cl", "8d", 0.0713, 0.0676, 0.7474]], "relaxed_in": "r²SCAN", "starting_structure": "a measured one from the Crystallography Open Database"}, "values": {"sites": {"Ca1": {"Vzz_1e21_V_per_m2": -2.84, "asymmetry": 0.58, "isotope": "43Ca", "quadrupole_coupling_size_MHz": 2.8, "highest_NQR_line_MHz": 0.579}, "Ca2": {"Vzz_1e21_V_per_m2": -4.71, "asymmetry": 0.7, "isotope": "43Ca", "quadrupole_coupling_size_MHz": 4.64, "highest_NQR_line_MHz": 0.944}, "Ge": {"Vzz_1e21_V_per_m2": -4.46, "asymmetry": 0.33, "isotope": "73Ge", "quadrupole_coupling_size_MHz": 21.1, "highest_NQR_line_MHz": 3.49}, "O1": {"Vzz_1e21_V_per_m2": 8.7, "asymmetry": 0.01, "isotope": "17O", "quadrupole_coupling_size_MHz": 5.38, "highest_NQR_line_MHz": 1.62}, "O2": {"Vzz_1e21_V_per_m2": 7.39, "asymmetry": 0.11, "isotope": "17O", "quadrupole_coupling_size_MHz": 4.58, "highest_NQR_line_MHz": 1.37}, "O3": {"Vzz_1e21_V_per_m2": 8.08, "asymmetry": 0.09, "isotope": "17O", "quadrupole_coupling_size_MHz": 5.0, "highest_NQR_line_MHz": 1.5}, "Cl": {"Vzz_1e21_V_per_m2": -3.8, "asymmetry": 0.33, "Vzz_axis": "at 85° to its shortest bond (to Ca)", "isotope": "35Cl", "quadrupole_coupling_size_MHz": 7.5, "highest_NQR_line_MHz": 3.82}}}, "ground_state": {"method": "r²SCAN", "program": "dft", "energy_above_hull_meV_per_atom": 4, "magnetic_order": "none"}, "notes_on_the_results": {"notes": ["By Löwdin's projections, Cl's p orbital along the axis of Vzz holds 1.89 electrons, and the two across it 1.83 each on average. These counts move charge from anions to cations, so they compare only between sites with like neighbours, and to about 0.03 electron. In our tests an imbalance of under 0.2 electron followed the gradient poorly."]}, "run_times": {"this_property": ["r²SCAN single point with electric field gradients (40 atoms, 60 k-points): 16 s on 16 vCPUs (AMD EPYC).", "r²SCAN single point (40 atoms, 60 k-points): 27 s on 16 vCPUs (AMD EPYC).", "Together these used 11 vCPU-minutes."]}}